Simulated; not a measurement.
{"formula": "KIn(CO3)2", "space_group": "R-3", "property": "spin–orbit splittings at the band edges", "method": {"name": "r²SCAN with spin–orbit coupling", "program": "dft", "known_error": "In our tests on 11 semiconductors with no atom heavier than tellurium, r²SCAN's split-off energies were typically 5% under the measured ones (in Carrier and Wei, arXiv:cond-mat/0403409), while its gaps are usually too narrow, and its spin splittings have had only one test against measurement (Sakano et al., arXiv:1205.3005)."}, "notes": ["The bands, and so the gap, were made self-consistent with spin–orbit coupling, with no atom moved.", "The crystal has an inversion, which with time reversal keeps every level twofold, so no band's spins are split.", "Coordinates of k are in the reciprocal axes of the conventional cell.", "The remaining notes are on the crystal's structure and ground state.", "The gap in r²SCAN is typically 20 to 30% too narrow, by our tests."], "structure": {"cell": {"a": 4.963, "c": 18.552}, "sites": [["K", "3a", 0, 0, 0], ["In", "3b", 0, 0, 0.5], ["C", "6c", 0, 0, 0.2317], ["O", "18f", 0.0328, 0.2737, 0.2334]], "relaxed_in": "r²SCAN", "starting_structure": "a guess, made by putting other elements into another crystal's structure, and relaxing or resizing it with learned potentials"}, "values": {"r²SCAN_gap_without_the_coupling_eV": 4.16, "r²SCAN_gap_with_the_coupling_eV": 4.16, "valence_top_at": "zone-boundary point k = (0.5, 0, 0.5)", "conduction_bottom_at": "Γ", "valence_spin_splitting_meV": 0, "valence_spin_splitting_coefficient_α_eV_Å": 0, "conduction_spin_splitting_meV": 0, "conduction_spin_splitting_coefficient_α_eV_Å": 0}, "ground_state": {"method": "r²SCAN", "program": "dft", "energy_above_hull_meV_per_atom": 0, "magnetic_order": "none"}, "notes_on_the_results": {"notes": ["Without the coupling, neither edge is a threefold level that lies clear of the other bands, so no split-off energy is given."]}, "run_times": {"this_property": ["r²SCAN+SOC single point with band energies (10 atoms, 81 k-points, with a search for the band edges over many further k-points): 8 s on 16 vCPUs (Intel Xeon)."]}}